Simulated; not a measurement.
{"formula": "Zn3TeS2", "space_group": "Cc", "property": "piezoelectric response", "method": {"name": "r²SCAN, from the Berry phases and stresses of strained cells, the Born charges and the vibrations at Γ, at 0 K", "program": "our DFT code", "known_error": "In our tests of r²SCAN on three crystals like wurtzite, d₃₃ was 2 to 20% from the measured one, and a soft crystal's coefficients, or those whose electrons' and atoms' parts largely cancel, can be much further off."}, "notes": ["The coefficients are the independent ones of one domain, in Voigt's notation, with x along a and y in the plane of a and b. e is for a held strain, and d for a free crystal.", "The values leave out spin–orbit coupling.", "The remaining notes are on the crystal's structure and ground state.", "The gap in r²SCAN is typically 20 to 30% too narrow, by our tests."], "caution": "Some of these results are doubtful; see the notes after them.", "values": {"largest_longitudinal_e_C_per_m2": 0.03, "largest_longitudinal_d_pC_per_N": 0.3, "largest_shear_d_pC_per_N": 0.5, "size_of_hydrostatic_d_pC_per_N": 0.3, "largest_longitudinal_g_mV_m_per_N": 3.4, "largest_thickness_coupling_k2_percent": 0.0, "largest_shear_thickness_coupling_k2_percent": 0.0, "largest_clamped_film_e31f_C_per_m2": 0.02, "largest_harvesting_figure_GPa": 0.0, "e_C_per_m2": {"e11": 0.0, "e12": -0.01, "e13": -0.01, "e15": 0.0, "e24": 0.01, "e26": -0.02, "e31": 0.02, "e32": 0.02, "e33": 0.01, "e35": 0.0}, "d_pC_per_N": {"d11": 0.0, "d12": -0.1, "d13": -0.1, "d15": 0.1, "d24": 0.4, "d26": -0.3, "d31": 0.2, "d32": 0.1, "d33": 0.0, "d35": -0.1}, "elastic_constants_GPa": {"C11": 117, "C12": 45.9, "C13": 36.5, "C22": 117, "C23": 37.5, "C33": 124, "C44": 28.1, "C55": 27.2, "C66": 35.8, "C15": 11.3, "C25": -11.2, "C35": -0.5, "C46": -11.5}}, "structure": {"cell": {"a": 6.892, "b": 11.947, "c": 6.883, "beta": 109.35}, "sites": [["Zn", "4a", 0, 0.0813, 0], ["Zn", "4a", 0.0364, 0.2355, 0.5024], ["Zn", "4a", 0.0448, 0.3992, 0.0326], ["Te", "4a", 0.4021, 0.0859, 0.1348], ["S", "4a", 0.4005, 0.2568, 0.6369], ["S", "4a", 0.4021, 0.4171, 0.1359]], "relaxed_in": "r²SCAN", "starting_structure": "a calculated one from the Alexandria database"}, "ground_state": {"method": "r²SCAN", "program": "our DFT code", "energy_above_hull_meV_per_atom": 42, "magnetic_order": "none"}, "repeats": [{"of": "piezoelectricity", "report": ["VASP relaxed the crystal again, and strained it with its atoms held, for the stress, the forces and the Berry phase in r²SCAN. Its vibrations at Γ and Born charges then give the atoms' shifts and what they add. The electronic permittivity, on which k² and g rest in part, is our DFT code's.", "Piezoelectric stress coefficients, with x along a and y in the plane of a and b: e₁₁ = 0.00, e₁₂ = −0.03, e₁₃ = −0.02, e₁₅ = 0.01, e₂₄ = 0.02, e₂₆ = −0.03, e₃₁ = 0.03, e₃₂ = 0.03, e₃₃ = 0.00 and e₃₅ = 0.00 C/m².", "Elastic constants, with the atoms free and no field: C₁₁ = 122, C₁₂ = 48.5, C₁₃ = 38.5, C₂₂ = 117, C₂₃ = 37.5, C₃₃ = 124, C₄₄ = 28.2, C₅₅ = 27.1, C₆₆ = 35.9, C₁₅ = 10.8, C₂₅ = −11.7, C₃₅ = −0.9 and C₄₆ = −11.6 GPa.", "The longitudinal e is largest in size along (x, y, z) = (−0.49, 0.75, 0.45), at +0.05 C/m². Of that, −0.71 comes from the electrons with the atoms held, and +0.76 from the atoms' shifts.", "A plate's most nearly longitudinal thickness vibration has a coupling k² of under 0.1%, however the plate is cut. A shear thickness vibration's k² is under 0.1% in any cut.", "In a film that its substrate holds in the plane, the transverse coefficient e₃₁,f, which is the charge on its faces for a stretch in the plane, is up to 0.04 C/m² in size, with the film's normal along (x, y, z) = (0.00, 0.00, 1.00). The harvesting figure e₃₁,f²/ε is under 0.1 GPa.", "In size, the largest longitudinal d is 0.5 pC/N, along (x, y, z) = (−0.46, 0.78, 0.43). The largest voltage coefficient g of a plate with electrodes on its faces, which is d over the free crystal's permittivity, both along its normal, is 5.6 mV m/N, along (x, y, z) = (−0.46, 0.78, 0.43). The largest shear coefficient of any cut is 0.8 pC/N in size, with the field along b, and the shear in a plane that contains the field. The hydrostatic coefficient, which is the polarisation that an equal pressure on all sides gives, is 0.4 pC/N in size.", "No total e here reaches 0.1 C/m², and two programs' values can differ by 0.02 C/m², so e and the figures that follow from it are rough.", "The repeat took the electronic permittivity from our DFT code, so it doesn't test that."], "run_times": {"this_calculation": ["The learned potential PET-OMat, finite-difference Hessian to precondition DFT's relaxation (12 atoms): 16 s on 4 vCPUs (AMD EPYC).", "Our DFT code, r²SCAN DFPT Γ-point phonons, permittivity and Born charges with their ground state (12 atoms, 4×4×4 k-mesh, further k-points of its own for the field's response): 1.8 min on 16 vCPUs (AMD EPYC)."]}}], "notes_on_the_results": {"notes": ["The longitudinal e is largest in size along (x, y, z) = (−0.47, 0.72, 0.51), at +0.03 C/m². Of that, −0.67 comes from the electrons with the atoms held, and +0.70 from the atoms' shifts.", "A plate's most nearly longitudinal thickness vibration has a coupling k² of under 0.1%, however the plate is cut. A shear thickness vibration's k² is under 0.1% in any cut.", "In a film that its substrate holds in the plane, the transverse coefficient e₃₁,f, which is the charge on its faces for a stretch in the plane, is up to 0.02 C/m² in size, with the film's normal along (x, y, z) = (0.01, 0.00, 1.00). The harvesting figure e₃₁,f²/ε is under 0.1 GPa.", "In size, the largest longitudinal d is 0.3 pC/N, along (x, y, z) = (−0.44, 0.75, 0.49). The largest voltage coefficient g of a plate with electrodes on its faces, which is d over the free crystal's permittivity, both along its normal, is 3.4 mV m/N, along (x, y, z) = (−0.44, 0.76, 0.48). The largest shear coefficient of any cut is 0.5 pC/N in size, with the field along b, and the shear in a plane that contains the field. The hydrostatic coefficient, which is the polarisation that an equal pressure on all sides gives, is 0.3 pC/N in size.", "No total e here reaches 0.1 C/m², and two programs' values can differ by 0.02 C/m², so e and the figures that follow from it are rough."]}, "run_times": {"this_property": ["Our DFT code, r²SCAN DFPT Γ-point phonons, permittivity and Born charges with their ground state (12 atoms, 4×4×4 k-mesh, further k-points of its own for the field's response): 1.8 min on 16 vCPUs (AMD EPYC).", "Our DFT code, r²SCAN single point with Berry-phase polarisation, 9 runs (12 atoms, 4×4×4 k-mesh): 44 to 68 s each on 4 vCPUs (AMD EPYC), summing to 8.2 min.", "Together these used 62 vCPU-minutes."]}}